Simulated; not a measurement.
{"formula": "HgCdTe2", "space_group": "P-4m2", "property": "point defect", "of": {"defect": "Li on Cd's site"}, "method": {"name": "r²SCAN+rVV10 supercell at one k-point, searched from several starting structures in PBEsol, corrected for its size, and set against HSE06's band edges", "program": "VASP 6.6.1, with our DFT code for the band edges and the permittivity, and pydefect 0.10.1 for the correction", "known_error": "Twenty-four acceptors' levels were 0.26 eV from measured ones on average, and mostly too deep; formation energies were 0.5 eV off for Schottky and Frenkel pairs, nearly all in halides, and a like calculation of neutral oxygen vacancies was 0.8 eV off."}, "notes": ["Only the nearest neighbours are listed, so longer bonds may be left out.", "The remaining notes are on the crystal's structure and ground state.", "The ground state's two gaps alone don't show whether spin–orbit coupling has inverted the bands.", "With spin–orbit coupling a gap in r²SCAN+rVV10 is usually too narrow, unless the bands are inverted, so it needn't be nearer the real one than the gap without."], "caution": "Some of these results are doubtful; see the notes after them.", "values": {"host_band_gap_eV": 0.72, "stable_charges": [0, -1], "transition_levels": [{"charges": "0/-1", "above_valence_band_eV": 0.02, "below_conduction_band_eV": 0.7, "kind": "shallow acceptor"}], "formation_energy_with_fermi_level_at_valence_band_top_eV": {"+1": 0.98, "0": 0.64, "-1": 0.66}, "formation_energy_with_fermi_level_in_mid_gap_eV": 0.3, "growth_for_these_energies": {"favours_the_defect": "most", "chemical_potentials_from_elements_at_0_K_eV": {"Li": -1.77, "Cd": -1.03}, "in_equilibrium_with": ["the phases into which the crystal would decompose, in its place", "elemental Te", "solid HgTe from the Materials Project", "solid Li₂Te from the Materials Project"]}}, "structure": {"cell": {"a": 4.615, "c": 6.511}, "sites": [["Hg", "1a", 0, 0, 0], ["Cd", "1c", 0.5, 0.5, 0.5], ["Te", "2g", 0, 0.5, 0.2511]], "relaxed_in": "r²SCAN+rVV10", "starting_structure": "an ordered model of a disordered alloy, made by putting other elements into a structure from the Materials Project or the Crystallography Open Database and relaxing it with the learned potential PET-OMat"}, "ground_state": {"method": "r²SCAN+rVV10", "program": "our DFT code", "energy_above_hull_meV_per_atom": 5, "magnetic_order": "none"}, "notes_on_the_results": {"notes": ["Charges from +1 to −1 were calculated, in a supercell of 48 atoms whose images lie 12.2 Å apart. There, at one mean-value k-point, away from Γ, VASP relaxed eight defect structures with PBEsol, and then, with r²SCAN+rVV10, the best at each charge that the defect held. A relaxation stops, often at its first step in the second functional, once it is predicted to gain under 4 meV more in the first or 8 meV in the second, and that gain is counted. One that runs out of steps may have up to 50 meV left. The size correction (after Kumagai and Oba) uses a static permittivity of 15.3 to 17.5 by axis. Across a direct gap of only 0.34 eV that permittivity may be too large, and so the correction too small.", "Aligned by the mean electrostatic potential, HSE06's valence-band top lies 0.21 eV below r²SCAN+rVV10's, and its conduction-band bottom 0.22 eV above r²SCAN+rVV10's, whose gap is 0.29 eV with the supercell's settings. These values leave out spin–orbit coupling, which narrows the ground state's gap by 0.24 eV. Unless it is said below, a deep level stays put while those edges move, so its depth changes by that edge's shift.", "The level (0/−1) is shallow: no deeper state of its hole was found by a search that began in PBEsol, and a hydrogen-like model with a calculated band mass of 0.34 free-electron masses binds it by roughly 0.016 eV. No positive state was found to be stable in the gap (though the crossing (+1/−1) lies only 0.16 eV inside the valence band).", "At a charge of −1, it has 4 Te at 2.71 to 2.74 Å, where Cd had 4 Te at 2.82 Å.", "At a charge of +1 it or the atoms near it can rearrange, but the best such structure that was found misses being stable by 0.34 eV where it comes nearest: it has 4 Te at 2.59 to 2.75 Å, where Cd had 4 Te at 2.82 Å, and lies 0.5 Å off the site, and 2 Te atoms have moved 0.9 Å off their sites.", "These energies put the crystal 5 meV per atom above its competing phases of other formulas, which is within the functional's error, so it is taken as level with them, which narrows the chemical potentials' range or fixes them.", "With the Fermi level less than 0.06 eV below the conduction-band bottom its energy is below zero, so it would form until it had pushed the Fermi level back.", "Another form of this crystal is 1 meV per atom lower, so this one may be unstable to a distortion that this supercell can't hold.", "The remaining notes are on the crystal's structure and ground state.", "In r²SCAN+rVV10, a gap as narrow as this crystal's is often half the real one, or less."]}, "run_times": {"this_property": ["Our DFT code, r²SCAN single point, 2 runs (4 atoms): 6 s (64 k-points) and 9 s (256 k-points) on 4 vCPUs (AMD EPYC).", "Our DFT code, r²SCAN single point with band energies, 4 runs (4 atoms): from 7 s (150 k-points, bands at 3 k-points) to 12 s (150 k-points, bands at 90 k-points) on 4 vCPUs (AMD EPYC), summing to 34 s.", "Our DFT code, HSE06 single point (4 atoms, 108 k-points): 16 s on 16 vCPUs (AMD EPYC).", "Our DFT code, r²SCAN DFPT Γ-point phonons, permittivity and Born charges with their ground state (4 atoms, 256 k-points, 1,372-point k-mesh for the density and further k-points of its own for the field's response): 25 s on 16 vCPUs (AMD EPYC).", "pydefect, finite-size charge corrections, 7 runs: 2 to 3 s each on 4 vCPUs (AMD EPYC), summing to 18 s.", "Its runs, timed or not, include those on the perfect crystal, and any on an element, but not those behind its hull of competing phases."]}}